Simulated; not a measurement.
{"formula": "BaZrGeO5", "space_group": "C2/c", "property": "band gap", "method": {"name": "HSE06, without phonons or spin–orbit coupling, but for the values that name the coupling", "program": "dft"}, "notes": ["Coordinates of k are in the reciprocal axes of the conventional cell."], "values": {"band_gap_eV": 5.35, "gap_type": "direct", "valence_top_at": "Γ", "conduction_bottom_at": "Γ", "least_direct_gap_eV": 5.35, "band_gap_with_spin_orbit_eV": 5.34}, "structure": {"cell": {"a": 7.156, "b": 9.597, "c": 7.636, "beta": 113.46}, "sites": [["Ba", "4e", 0, 0.332, 0.25], ["Zr", "4a", 0, 0, 0], ["Ge", "4e", 0, 0.687, 0.25], ["O", "4e", 0, 0.0661, 0.25], ["O", "8f", 0.0914, 0.207, 0.6117], ["O", "8f", 0.1903, 0.425, 0.9054]], "relaxed_in": "r²SCAN", "starting_structure": "a calculated one from the Alexandria database"}, "ground_state": {"method": "r²SCAN", "program": "dft", "energy_above_hull_meV_per_atom": 13, "band_gap_eV": 4.22, "magnetic_order": "none"}, "notes_on_the_results": {"notes": ["The valence bands are as high at the zone-boundary point k = (0.5, 0.5, 0), to within 0.01 eV.", "The gap with spin–orbit coupling is HSE06's, less the 0.01 eV that the coupling takes from the gap in r²SCAN on this structure."], "on_the_method": {"known_error": "In our tests on crystals other than halides to which it gave 4 to 6 eV, HSE06 missed 14 measured band gaps by 0.4 eV on average, nearly always too narrow, and 28 edges of absorption by as much, either way."}}, "run_times": {"this_property": ["HSE06 single point with band energies (16 atoms, 24 k-points, bands at 3 k-points): 22 s on 16 vCPUs (AMD EPYC).", "r²SCAN+SOC single point with band energies (16 atoms, 45 k-points, with a search for the band edges over many further k-points): 18 s on 16 vCPUs (AMD EPYC).", "Together these used 11 vCPU-minutes.", "Of these, the runs added for a study of the band edges with spin–orbit coupling (methods run: r²SCAN+SOC) used 4.8 vCPU-minutes.", "A calculation may also rest on runs that weren't added for it."]}}